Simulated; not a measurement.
{"formula": "Zr4Ti2In3N3", "space_group": "C2/c", "property": "relaxed structure and formation energy", "method": {"name": "r²SCAN", "program": "dft", "known_error": "On compounds other than oxides and halides in our tests, it missed measured formation enthalpies by 0.06 eV per atom and volumes by 1.6% on average. Its competing phases and elements may have used any of our builds. Put on one zero, their energies agreed within 0.13 meV per atom in nine of ten, but about one magnetic run in fifty ended in another state."}, "notes": ["A learned potential took the relaxation's first steps, and DFT finished it. No distortion of lower symmetry was looked for, except any that an order of spins or orbitals brings, so the crystal may be unstable against one.", "The hull is built from a list of measured and predicted phases of these elements, in the same method. Most of those were relaxed by a learned potential and then loosely by DFT, which in a few left the potential's cell as it was.", "In our tests the cohesive energies of 22 transition metals missed by 0.4 eV per atom on average, and a compound carries its elements' errors in proportion.", "The states at the Fermi level are averaged over about 0.1 eV.", "A label such as Zr1 counts that element's sites, in the structure's order.", "Our list of phases has no other structure of this formula, so none was compared."], "structure": {"cell": {"a": 9.662, "b": 5.579, "c": 14.979, "beta": 102.46}, "sites": [["Zr", "8f", 0.1123, 0.0816, 0.0856], ["Zr", "8f", 0.2204, 0.0842, 0.4144], ["Ti", "8f", 0.0585, 0.416, 0.9237], ["In", "4e", 0, 0.8984, 0.25], ["In", "8f", 0.1576, 0.4252, 0.2491], ["N", "4c", 0.25, 0.25, 0], ["N", "8f", 0.0801, 0.259, 0.5]], "relaxed_in": "r²SCAN", "before_relaxation": {"source": "a calculated one from the Open Quantum Materials Database", "space_group": "C2/c", "cell": {"a": 9.696, "b": 5.597, "c": 15.008, "beta": 102.51}, "sites": [["Zr", "8f", 0.1124, 0.0816, 0.0855], ["Zr", "8f", 0.2203, 0.0843, 0.4144], ["Ti", "8f", 0.0584, 0.416, 0.9237], ["In", "4e", 0, 0.8983, 0.25], ["In", "8f", 0.1575, 0.4255, 0.2489], ["N", "4c", 0.25, 0.25, 0], ["N", "8f", 0.0801, 0.259, 0.5]]}}, "values": {"formation_energy_eV_per_atom": -1.194, "energy_above_hull_meV_per_atom": 24, "cohesive_energy_eV_per_atom": 5.67, "band_gap_eV": 0.0, "states_at_fermi_level_per_eV_per_atom": 0.44, "unenhanced_sommerfeld_coefficient_mJ_per_K2_per_mol_of_atoms": 1.04, "density_g_per_cm3": 7.14, "volume_Å3_per_atom": 16.42, "magnetic_order": "none", "dimensions_of_bonding": 3, "is_polar": false, "nearest_neighbours_Å": {"Ti–N": 2.13, "Zr–N": 2.24, "In–In": 3.05}, "neighbours": {"Zr1 and Zr2": "3 N at 2.24 to 2.28 Å, 4 Ti at 3.01 to 3.24 Å, 3 In at 3.07 to 3.08 Å and 5 Zr at 3.11 to 3.24 Å", "Ti": "3 N (2 at 2.13 and 1 at 2.16 Å), 1 Ti at 2.91 Å, 8 Zr at 3.01 to 3.24 Å and 3 In (1 at 3.08, 1 at 3.09 and 1 at 3.10 Å)", "In1 and In2": "6 In at 3.05 to 3.31 Å, 4 Zr at 3.07 to 3.08 Å and 2 Ti at 3.08 to 3.10 Å [anticuboctahedron]", "N1": "2 Ti at 2.16 Å and 4 Zr (2 at 2.24 and 2 at 2.25 Å) [NTi₂Zr₄ octahedron, angles 86 to 94°]", "N2": "2 Ti at 2.13 Å and 4 Zr (2 at 2.25 and 2 at 2.28 Å) [NTi₂Zr₄ octahedron, angles 86 to 95°]"}, "lowest_mixture_of_other_formulas": [{"formula": "Zr2InN", "space_group": "P6_3/mmc", "share_of_atoms": 0.667, "formation_energy_eV_per_atom": -1.223, "structure_is_from": "the Materials Project"}, {"formula": "Ti2InN", "space_group": "P6_3/mmc", "share_of_atoms": 0.333, "formation_energy_eV_per_atom": -1.21, "structure_is_from": "the Materials Project"}], "energy_above_that_mixture_meV_per_atom": 24}, "notes_on_the_results": {"notes": ["Through its 3 N, each Zr shares edges with 2 Zr and 1 Ti, and corners with 5 Zr (Zr–N–Zr 90 to 180°) and 4 Ti. Through its 3 N, Ti shares edges with 2 Zr and 1 Ti, and corners with 8 Zr and 1 Ti (Ti–N–Ti 180°). That count leaves out In.", "The formation energy is relative to ω-Zr (lower in r²SCAN than its usual form), ω-Ti (lower in r²SCAN than its usual form), tetragonal In and N₂ molecules.", "No lower state came from starting with parallel or opposed spins."]}, "run_times": {"relaxation_and_ground_state": ["The learned potential PET-MAD, first guess at the structure, which DFT may not use (24 atoms): 16 s on 4 vCPUs (AMD EPYC).", "r²SCAN single point, 13 runs: from 8 s (24 atoms, 100 k-points, light settings) to 86 s (48 atoms, 48 k-points, spin-polarised, light settings) on 16 vCPUs, summing to 8.2 min.", "r²SCAN relaxation, 2 runs (24 atoms): 36 s (120 k-points, 5 steps) and 56 s (243 k-points, 4 steps) on 16 vCPUs (Intel Xeon).", "r²SCAN single point with band energies (24 atoms, 120 k-points, bands at 164 k-points): 74 s on 16 vCPUs (Intel Xeon).", "Together these used 2.9 vCPU-hours."]}}